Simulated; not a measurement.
{"formula": "BiFe2InO6", "space_group": "R3", "property": "effective masses", "method": {"name": "r²SCAN+U without spin–orbit coupling or phonons, as the bare bands' conductivity masses, averaged over each edge's carriers at 300 K", "program": "The DFT code and BoltzTraP2 26.3.1", "known_error": "We have no test on magnets, whose masses depend strongly on the functional and the U."}, "notes": ["A carrier's mass is the harmonic mean over directions.", "The distance to the next band is the least at one k-point, among the states within 0.1 eV of the edge.", "A density-of-states mass is that of one band with both spins which would hold as many carriers.", "Spin–orbit coupling on its heavy atoms can change the masses markedly.", "The moments are held in their order, which a real crystal may have lost at 300 K. Another order, even of nearly the same energy, can halve or double a heavy mass.", "These masses can depend strongly on the U, and with the same U two codes differed by a quarter in one of our tests. Real carriers in such a crystal may hop as small polarons, which are left out.", "Coordinates of k are in the reciprocal axes of the conventional cell.", "The remaining notes are on the crystal's structure and ground state.", "In our tests on oxides, the gap in r²SCAN with a U missed measured ones by 0.5 eV on average, and was about as often too wide as too narrow.", "r²SCAN+U can choose the wrong magnetic order, or give one to a crystal that really has none."], "values": {"electron_mass_mₑ": 1.9, "electron_masses_by_direction_mₑ": {"in the ab plane": 1.4, "along c": 14}, "electron_density_of_states_mass_mₑ": 1.6, "effective_density_of_conduction_states_at_300_K_per_cm3": 5.1e+19, "conduction_bottom_at": "zone-boundary point k = (0, 0, 1.5)", "distance_to_the_next_conduction_band_of_its_spin_eV": 0.27, "distance_to_the_conduction_bottom_of_the_other_spin_eV": 0.12, "hole_mass_mₑ": 2.2, "hole_masses_by_direction_mₑ": {"in the ab plane": 2.7, "along c": 1.5}, "hole_density_of_states_mass_mₑ": 2.1, "effective_density_of_valence_states_at_300_K_per_cm3": 7.5e+19, "valence_top_at": "zone-boundary point k = (0, 0, 1.5)", "distance_to_the_next_valence_band_of_its_spin_eV": 0.58, "distance_to_the_valence_top_of_the_other_spin_eV": 0.06}, "structure": {"cell": {"a": 5.43, "c": 13.953}, "sites": [["Bi", "3a", 0, 0, 0], ["Fe", "3a", 0, 0, 0.2253], ["Fe", "3a", 0, 0, 0.7244], ["In", "3a", 0, 0, 0.5081], ["O", "9b", 0.0527, 0.7023, 0.7912], ["O", "9b", 0.0933, 0.3506, 0.2917]], "relaxed_in": "r²SCAN+U (U = 2.5 eV on Fe)", "starting_structure": "a calculated one from the Alexandria database"}, "ground_state": {"method": "r²SCAN+U", "program": "dft", "energy_above_hull_meV_per_atom": 52, "magnetic_order": "ferrimagnetic"}, "run_times": {"this_property": ["r²SCAN+U single point with band energies, 5 runs (10 atoms, 7×7×7 k-mesh, spin-polarised): from 15 s (bands at 74 k-points) to 26 s (bands at 289 k-points) on 16 vCPUs (AMD EPYC), summing to 1.8 min.", "BoltzTraP2, band interpolation and Boltzmann transport (10 atoms, 8 bands, 591 irreducible k-points): 15 s on 4 vCPUs (AMD EPYC).", "Together these used 30 vCPU-minutes."]}}